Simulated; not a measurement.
{"formula": "YIrF6", "space_group": "R-3", "property": "point defect", "of": {"defect": "Ir on Y's site"}, "method": {"name": "r²SCAN supercell at one k-point, searched from several starting structures in PBEsol, corrected for its size, and set against HSE06's band edges", "program": "VASP 6.6.1, with our DFT code for the band edges and the permittivity, and pydefect 0.10.1 for the correction"}, "notes": ["Charges from +2 to −4 were calculated, in a supercell of 48 atoms whose images lie 9.5 Å apart. There, at one mean-value k-point, away from Γ, VASP relaxed 22 defect structures with PBEsol, and then, with r²SCAN, the best at each charge that the defect held. A relaxation stops, often at its first step in the second functional, once it is predicted to gain under 4 meV more in the first or 8 meV in the second, and that gain is counted. One that runs out of steps may have up to 50 meV left. The size correction (after Kumagai and Oba) uses a static permittivity of 5.2 to 5.7 by axis.", "The band edges are HSE06's, by our DFT code, 4.5 eV apart. Aligned by the mean electrostatic potential, HSE06's valence-band top lies 1.02 eV below r²SCAN's, and its conduction-band bottom 0.69 eV above r²SCAN's, whose gap is 2.79 eV with the supercell's settings. These values leave out spin–orbit coupling, which narrows the ground state's gap by 0.36 eV. Unless it is said below, a deep level stays put while those edges move, so its depth changes by that edge's shift.", "An electron that might trap itself beside it wasn't sought. Only the nearest neighbours are listed, so longer bonds may be left out.", "The remaining notes are on the crystal's structure and ground state.", "In our tests on compounds of Rh, Ir, Pd, Pt or Au with oxygen or a halogen, the gap in r²SCAN was typically 30 to 50% narrower than HSE06's, which may itself be too wide.", "With spin–orbit coupling a gap in r²SCAN is usually too narrow, so it needn't be nearer the real one than the gap without."], "caution": "Some of these results are doubtful; see the notes after them.", "values": {"stable_charges": null, "transition_levels": null, "formation_energy_with_fermi_level_at_valence_band_top_eV": null, "formation_energy_with_fermi_level_in_mid_gap_eV": null}, "structure": {"cell": {"a": 5.279, "c": 14.838}, "sites": [["Y", "3a", 0, 0, 0], ["Ir", "3b", 0, 0, 0.5], ["F", "18f", 0.0193, 0.3719, 0.2474]], "relaxed_in": "r²SCAN", "starting_structure": "a calculated one from the Alexandria database"}, "ground_state": {"method": "r²SCAN", "program": "our DFT code", "energy_above_hull_meV_per_atom": 73, "magnetic_order": "none"}, "notes_on_the_results": {"notes": ["The defect's levels aren't settled, since at a charge of −4 the whole cell rearranged. Started from the same rearrangement, the perfect supercell gains nothing that matters in PBEsol, so the rearrangement is the defect's own, and reaches too far for this cell.", "The study goes on without counting those runs of the defect, so none of the numbers below is settled. That leaves no calculated state at a charge of −4, though one there may be stable. It may lie far lower, so any formation energy below may be far too high, and any charge beyond those that were calculated is a guess. As the Fermi level rises through the gap, the defect's charge goes from +1 to 0, then −1, then −3. (+1/0) lies 1.04 eV above the valence-band top and 3.46 eV below the conduction-band bottom: its hole traps itself on a single Ir (one with 6 F neighbours). That comes from the closed shell's own orbital, counted from the band edge, which avoids the self-interaction that spreads such a carrier. This level moves with that edge, so HSE06's shift is no part of its depth. This study doesn't try the perfect crystal, which may trap a hole as deeply by itself. (0/−1) lies 3.26 eV above the valence-band top and 1.24 eV below the conduction-band bottom. (−1/−3) lies 4.00 eV above the valence-band top and 0.49 eV below the conduction-band bottom. It takes more than one electron at once, but there the charge −2 lies 0.04 eV higher, so near that a negative U isn't shown.", "At a charge of 0, it has 6 F at 2.05 Å, where Y had 6 F at 2.18 Å. At a charge of −1, with one unpaired electron and 62% of the atoms' spin on one Ir, it has 6 F at 2.05 to 2.14 Å, where Y had 6 F at 2.18 Å. At a charge of −3, with one unpaired electron and 87% of the atoms' spin on three Ir, it has 6 F at 1.98 to 2.10 Å, where Y had 6 F at 2.18 Å, and lies 0.3 Å off the site. At a charge of +1 the defect has the trapped hole. 76% of its orbital is on one Ir. The Ir's 6 bonds to F, of 2.01 to 2.05 Å, shorten by between 0.02 and 0.08 Å.", "Formation energy, not settled: 0.02 eV with the Fermi level in mid-gap (−1.02 eV at the valence-band top and −2.21 eV at the conduction-band bottom), under the conditions of growth that favour the defect most, with chemical potentials, counted from the elements at 0 K, of 0.00 eV for Ir and −11.77 eV for Y, in equilibrium with elemental Ir, solid YF₃ from the Materials Project and solid YIrF₇ (structure by analogy). Where the energy is below zero, the defect would form until it had moved the Fermi level. These energies put the crystal 73 meV per atom above its competing phases of other formulas, so it is taken as level with them, which narrows the chemical potentials' range or fixes them.", "At a charge of −1 the defect can capture a hole from the valence-band top, which frees 3.26 eV. Its luminescence isn't settled, since its levels aren't, so these numbers are only for information. The atoms then move, by 3.0 amu^½ Å in mass-weighted distance, and give 0.69 eV to phonons, so the emission peaks at 2.57 eV. Of that relaxation, 0.37 eV is the correction for the cell's size, mostly for the ions' polarisation beyond it. The motion and its forces are only those within the cell. By the forces that set off that motion, the phonons' mean energy is 47 meV, and so the Huang–Rhys factor is 15. That makes the band 0.43 eV wide at half its height in the cold, and 0.50 eV at 300 K. The two states' parabolas cross 2.4 eV up, which is the classical barrier to capture without light. Any error in HSE06's gap passes into these energies.", "At a charge of −4 at least one starting structure didn't settle, or rearranged the whole cell, and is left out. Where Ir has a partly filled d or f shell, its levels are less sure, since r²SCAN misplaces such a shell.", "These further numbers aren't settled. A state at a charge of −4 isn't counted, since the whole cell rearranged. If it is counted, then by r²SCAN's own states, at +2, +1, 0, −1, −2, −3 and −4, without the trapped one, the uncounted state at a charge of −4 misses being stable by 0.85 eV."], "on_the_method": {"known_error": "This sort of defect wasn't checked systematically, but donors' levels deeper than 0.1 eV were 0.4 eV from measured ones on average, and anion vacancies' 0.6 eV; formation energies were 0.5 eV off for Schottky and Frenkel pairs, nearly all in halides, and a like calculation of neutral oxygen vacancies was 0.8 eV off."}}, "run_times": {"this_property": ["Our DFT code, r²SCAN single point (8 atoms, 98 k-points): 5 s on 4 vCPUs (AMD EPYC).", "Our DFT code, HSE06 single point with band energies (8 atoms, 98 k-points, bands at 3 k-points): 31 s on 16 vCPUs (AMD EPYC).", "Our DFT code, r²SCAN single point with band energies (8 atoms, 196 k-points, bands at 4 k-points): 7 s on 4 vCPUs (AMD EPYC).", "Our DFT code, r²SCAN DFPT Γ-point phonons, permittivity and Born charges with their ground state (8 atoms, 5×5×5 k-mesh, further k-points of its own for the field's response): 17 s on 16 vCPUs (AMD EPYC).", "pydefect, finite-size charge corrections, 28 runs: 2 to 4 s each on 4 vCPUs, summing to 67 s.", "Its runs, timed or not, include those on the perfect crystal, and any on an element, but not those behind its hull of competing phases."]}}